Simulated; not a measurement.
{"formula": "C6H8Cl2O4Pb2", "space_group": "P2_1/c", "property": "relaxed structure and formation energy", "method": {"name": "r²SCAN+rVV10", "program": "dft", "known_error": "On molecular and organic crystals with hydrogen in our tests, none with a Hubbard U, it put 14 formation energies 0.1 eV per atom below their measured enthalpies, and made volumes 5% too small, on average. Its competing phases and elements may have used any of our builds. Put on one zero, their energies agreed within 0.13 meV per atom in nine of ten, but about one magnetic run in fifty ended in another state."}, "notes": ["The values with spin–orbit coupling rest on a further run, with no atom moved. All the others leave it out. In our tests on four compounds of Pb, formation energies lay 0.12 eV per atom below measured enthalpies on average without the coupling, and 0.03 below with it.", "The hull is built from a list of measured and predicted phases of these elements, in the same method. Most of those were relaxed by a learned potential and then loosely by DFT, which in a few left the potential's cell as it was.", "Without spin–orbit coupling, which lowers free atoms of Tl, Pb, Bi and Po, the cohesive energy is too high.", "The formation energy leaves out zero-point energy, which matters with so much hydrogen.", "An organic compound can lie far above the hull and still keep, since its bonds change only over high barriers.", "The groups are judged by their atoms' distances, and leave out bonds to metals.", "A label such as H1 counts that element's sites, in the structure's order.", "The formation energy is relative to fcc Pb, H₂ molecules, graphite, O₂ molecules and Cl₂ molecules.", "Our list of phases has no other structure of this formula, so none was compared.", "The gap in r²SCAN+rVV10 is typically 20 to 30% too narrow, by our tests.", "With spin–orbit coupling a gap in r²SCAN+rVV10 is usually too narrow, so it needn't be nearer the real one than the gap without."], "values": {"formation_energy_eV_per_atom": -0.721, "energy_above_hull_meV_per_atom": 83, "cohesive_energy_eV_per_atom": 4.59, "band_gap_eV": 4.21, "gap_is_direct": false, "least_direct_gap_eV": 4.41, "density_g_per_cm3": 4.26, "volume_Å3_per_atom": 11.16, "magnetic_order": "none", "formation_energy_with_spin_orbit_eV_per_atom": -0.69, "band_gap_with_spin_orbit_eV": 3.65, "least_direct_gap_with_spin_orbit_eV": 3.82, "covalent_groups_of_non_metals_per_formula_unit": {"C6H8O4": 1}, "dimensions_of_bonding": 3, "is_polar": false, "nearest_neighbours_Å": {"H–C": 1.09, "C–O": 1.27, "Pb–O": 2.62, "Pb–Cl": 2.98}, "neighbours": {"Pb": "4 O (2 at 2.62 and 2 at 2.63 Å) and 4 Cl at 2.98 to 3.11 Å [1 more Cl at 3.72 Å]", "H1, H2, H3 and H4": "1 C at 1.09 to 1.10 Å", "C1 and C2": "2 H at 1.09 to 1.10 Å (106° apart) and 2 C at 1.50 to 1.52 Å (C–C–C 112 to 115°)", "C3": "2 O at 1.27 Å (121° apart) and 1 C at 1.50 Å", "O1 and O2": "1 C at 1.27 Å and 2 Pb at 2.62 to 2.63 Å", "Cl": "4 Pb at 2.98 to 3.11 Å"}, "shortest_distances_of_other_pairs_Å": {"Pb–C": 2.99}, "lowest_mixture_of_other_formulas": [{"formula": "Pb(OH)Cl", "space_group": "C2/m", "share_of_atoms": 0.364, "formation_energy_eV_per_atom": -1.332, "structure_is_from": "the Materials Project"}, {"formula": "H2O", "space_group": "R-3", "share_of_atoms": 0.273, "formation_energy_eV_per_atom": -1.067, "structure_is_from": "the Materials Project"}, {"formula": "C", "share_of_atoms": 0.25}, {"formula": "CH4", "space_group": "I-43m", "share_of_atoms": 0.114, "formation_energy_eV_per_atom": -0.258, "structure_is_from": "the Materials Project"}], "energy_above_that_mixture_meV_per_atom": 83}, "measured": ["Measured at an unlisted temperature: a = 4.235 Å, b = 27.689 Å, c = 5.565 Å and β = 129.50° (source paper unknown; COD 7045640). The relaxed volume is 2.5% smaller. In the measured cell, the relaxed fractional coordinates put every atom but H within 0.14 Å of its measured place, and every H within 0.23 Å. A measured place of H is often rough, above all where it was found with X-rays, which hardly see H and put it too near the atom that it is bonded to.", "Measured: volume 11.44 Å³/atom (296 K, diffraction)."], "structure": {"cell": {"a": 4.166, "b": 27.724, "c": 5.542, "beta": 129.88}, "sites": [["Pb", "4e", -0.026, 0.1751, 0.1742], ["H", "4e", 0.0305, 0.5412, 0.1987], ["H", "4e", 0.1396, 0.5397, 0.7013], ["H", "4e", 0.2511, 0.0701, 0.8261], ["H", "4e", 0.4563, 0.5141, 0.2602], ["C", "4e", 0.0728, 0.5576, 0.8408], ["C", "4e", 0.1257, 0.5231, 0.0775], ["C", "4e", 0.3364, 0.6025, 0.9782], ["O", "4e", 0.4506, 0.6219, 0.8367], ["O", "4e", 0.4482, 0.6195, 0.2349], ["Cl", "4e", 0.0877, 0.2133, 0.7309]], "relaxed_in": "r²SCAN+rVV10", "before_relaxation": {"source": "a measured one from the Crystallography Open Database", "space_group": "P2_1/c", "cell": {"a": 4.235, "b": 27.689, "c": 5.565, "beta": 129.5}, "sites": [["Pb", "4e", 0.0002, 0.1758, 0.1801], ["H", "4e", 0.0286, 0.5394, 0.1719], ["H", "4e", 0.1644, 0.5393, 0.7469], ["H", "4e", 0.211, 0.0636, 0.8097], ["H", "4e", 0.4062, 0.5153, 0.2299], ["C", "4e", 0.077, 0.5561, 0.849], ["C", "4e", 0.119, 0.5231, 0.071], ["C", "4e", 0.313, 0.6037, 0.978], ["O", "4e", 0.426, 0.6236, 0.834], ["O", "4e", 0.427, 0.6212, 0.23], ["Cl", "4e", 0.1264, 0.2138, 0.744]]}}, "notes_on_the_results": {"notes": ["DFT reaches this structure both by itself and after a learned potential has taken the relaxation's first steps. No distortion of lower symmetry was looked for, except any that an order of spins or orbitals brings, so the crystal may be unstable against one.", "Through its 4 O and 4 Cl, Pb shares edges with 6 Pb, and corners with 4 Pb. That count leaves out C.", "The relaxed crystal is itself among the listed phases, and the Materials Project or the COD lists a sample in its space group.", "No moments survive from a start with parallel spins.", "The band gap is indirect, from a point near k = (0.1, 0, −0.52) to Γ. The least direct gap lies at a point near k = (0.44, 0, −0.49). Here k is in the reciprocal axes of the conventional cell."]}, "run_times": {"relaxation_and_ground_state": ["The learned potential PET-MAD, first guess at the structure, which DFT may not use (44 atoms): 23 s on 4 vCPUs (AMD EPYC).", "r²SCAN+rVV10 single point, 3 runs (44 atoms): from 9 s (21 k-points) to 25 s (24 k-points, spin-polarised) on 16 vCPUs (AMD EPYC), summing to 50 s.", "r²SCAN+rVV10 relaxation, 4 runs (44 atoms): from 15 s (21 k-points, 6 steps) to 38 s (24 k-points, 12 steps) on 16 vCPUs (AMD EPYC), summing to 1.8 min.", "r²SCAN+rVV10 single point with band energies, 4 runs (44 atoms, 28 k-points): from 15 s (bands at 20 k-points) to 26 s (bands at 87 k-points) on 16 vCPUs (AMD EPYC), summing to 75 s.", "r²SCAN+rVV10+SOC single point with band energies, 2 runs (44 atoms, 21 k-points): 29 s (bands at 15 k-points) and 49 s (with a search for the band edges over many further k-points) on 16 vCPUs (AMD EPYC).", "Together these used 84 vCPU-minutes."]}}